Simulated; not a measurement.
{"formula": "Na3La2HoSe6", "space_group": "C2/m", "property": "effective masses", "method": {"name": "r²SCAN+rVV10 without spin–orbit coupling or phonons, as the bare bands' conductivity masses, averaged over each edge's carriers at 300 K", "program": "Our DFT code and BoltzTraP2 26.3.1", "known_error": "We have no test with 4f electrons in the core, and in our tests against HSE06 with spin–orbit coupling, r²SCAN's mean masses were 8% off for the electrons of 12 semiconductors and 13% off for the holes of nine, which were mostly too light."}, "notes": ["A carrier's mass is the harmonic mean over directions.", "The distance to the next band is the least at one k-point, among the states within 0.1 eV of the edge.", "Real 4f levels, which are left out, can lie within the gap, and then take the place of a band edge.", "Coordinates of k are in the reciprocal axes of the conventional cell.", "The remaining notes are on the crystal's structure and ground state.", "Ho is calculated as trivalent, with its 4f electrons held in the core, so their moment and levels are left out. Its PAW file is pslibrary's, regenerated with an added f projector that was set by agreement with VASP.", "The gap in r²SCAN+rVV10 is usually too narrow, but the 4f levels that are left out, above all Pr's and Tb's, can really lie inside a wide gap, and make the real one narrower still."], "values": {"electron_mass_mₑ": 0.59, "electron_masses_by_direction_mₑ": {"along b": 0.56, "at 10° from the normal to the bc plane": 0.57, "at 10° from c": 0.64}, "electron_density_of_states_mass_mₑ": 1.4, "effective_density_of_conduction_states_at_300_K_per_cm3": 4e+19, "conduction_bottom_at": "zone-boundary point k = (0, 1, 0)", "distance_to_the_next_conduction_band_eV": 0.27, "hole_mass_mₑ": 1.3, "hole_masses_by_direction_mₑ": {"normal to the ab plane": 0.78, "along b": 1.9, "along a": 2.0}, "hole_density_of_states_mass_mₑ": 3.7, "effective_density_of_valence_states_at_300_K_per_cm3": 1.8e+20, "valence_top_at": "near k = (0, 0.4, 0)", "distance_to_the_next_valence_band_eV": 0.0}, "structure": {"cell": {"a": 7.381, "b": 12.791, "c": 7.282, "beta": 109.78}, "sites": [["Na", "2a", 0, 0, 0], ["Na", "4g", 0, 0.3327, 0], ["La", "4h", 0, 0.1665, 0.5], ["Ho", "2d", 0, 0.5, 0.5], ["Se", "4i", 0.2594, 0, 0.7372], ["Se", "8j", 0.2395, 0.34, 0.7391]], "relaxed_in": "r²SCAN+rVV10", "starting_structure": "a calculated one from the Alexandria database"}, "ground_state": {"method": "r²SCAN+rVV10", "program": "our DFT code", "energy_above_hull_meV_per_atom": 8, "magnetic_order_without_4f_moments": "none"}, "run_times": {"this_property": ["Our DFT code, r²SCAN+rVV10 single point with band energies, 6 runs (12 atoms, 30 k-points): from 6 s (bands at 63 k-points) to 35 s (bands at 266 k-points) on 16 vCPUs, summing to 2.3 min.", "BoltzTraP2, band interpolation and Boltzmann transport (12 atoms, 7 bands, 697 irreducible k-points): 33 s on 4 vCPUs (AMD EPYC).", "Together these used 39 vCPU-minutes."]}}